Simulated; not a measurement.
{"formula": "C4H10N12O8", "space_group": "C2/c", "property": "orbital make-up of the electronic states", "method": {"name": "r²SCAN+rVV10, with Löwdin's projections of the states", "program": "our DFT code", "known_error": "In our tests on 61 crystals, our DFT code and VASP agreed within 0.05 eV on a centre and 1 point on a share nine times in ten, but another choice of orbitals often changes a share by 10 to 60% of itself, and typically moves a centre by 0.1 eV, or by 0.3 for an early metal's d and 0.7 for a metal's p."}, "notes": ["Our DFT code projects the states on free atoms' orbitals, made orthogonal by Löwdin's method, and our own script averages over energy, so counts and shares are approximate.", "A shell's centre is the mean energy of the middle 80% of its filled states, over all its element's atoms, and its marks are the means around their 10% and 90% points. Its count includes its share of the bonds, so a formally empty shell has one too.", "Energies are from the valence-band top, and states are counted down to −12 eV. A shell may have gaps between its marks, so its centre is a mean and needn't be a level. Weight in a distant band can pull a mark far out, and the centre too.", "The shares of the highest filled and the lowest empty state are means over any states that are degenerate with them. Those within 0.3 eV can differ, since a flatter band nearby can outweigh that state.", "The rest of the states lies in shells that aren't named, such as most elements' outer s, or in no orbital, as between the atoms.", "The remaining notes are on the crystal's structure and ground state.", "In a crystal of molecules, the gap in r²SCAN+rVV10 was typically 35 to 45% narrower than by G₀W₀ in our tests."], "caution": "Some of these results are doubtful; see the notes after them.", "values": {"filled_shells": {"C 2p": {"electrons_per_atom": 2.3, "centre_eV": -5.85, "lower_mark_eV": -10.6, "upper_mark_eV": -2.4}, "H 1s": {"electrons_per_atom": 0.5, "centre_eV": -6.35, "lower_mark_eV": -9.5, "upper_mark_eV": -2.9}, "O 2p": {"electrons_per_atom": 4.5, "centre_eV": -3.58, "lower_mark_eV": -8.0, "upper_mark_eV": -0.9}, "N 2p": {"electrons_per_atom": 2.8, "centre_eV": -5.09, "lower_mark_eV": -9.9, "upper_mark_eV": -1.0}}, "shares_within_0.3_eV_of_the_valence_band_top_percent": {"N 2p": 74, "O 2p": 23, "C 2p": 2, "the rest": 2}, "shares_within_0.3_eV_of_the_conduction_band_bottom_percent": {"N 2p": 48, "O 2p": 38, "C 2p": 11, "the rest": 3}, "shares_of_the_highest_filled_state_percent": {"N 2p": 74, "O 2p": 22, "C 2p": 2, "the rest": 2}, "shares_of_the_lowest_empty_state_percent": {"N 2p": 46, "O 2p": 39, "C 2p": 11, "the rest": 3}}, "structure": {"cell": {"a": 26.484, "b": 4.566, "c": 10.844, "beta": 92.21}, "sites": [["C", "8f", 0.003, 0.1865, 0.3189], ["C", "8f", 0.1086, 0.3358, 0.1012], ["H", "8f", 0.0136, 0.0111, 0.6434], ["H", "8f", 0.0422, 0.2017, 0.3526], ["H", "8f", 0.1877, 0.4476, 0.1435], ["H", "8f", 0.2277, 0.0239, 0.8821], ["H", "8f", 0.2489, 0.1668, 0.2728], ["O", "8f", 0.02, 0.4444, 0.1258], ["O", "8f", 0.1341, 0.2024, 0.4007], ["O", "8f", 0.1845, 0.0986, 0.0006], ["O", "8f", 0.2472, 0.48, 0.1822], ["N", "8f", 0.0695, 0.4696, 0.1564], ["N", "8f", 0.0858, 0.3201, 0.7352], ["N", "8f", 0.0999, 0.1206, 0.0206], ["N", "8f", 0.1338, 0.3185, 0.733], ["N", "8f", 0.1412, 0.0036, 0.9725], ["N", "8f", 0.1487, 0.4752, 0.153]], "relaxed_in": "r²SCAN+rVV10", "starting_structure": "a measured one from the Crystallography Open Database"}, "ground_state": {"method": "r²SCAN+rVV10", "program": "our DFT code", "energy_above_hull_meV_per_atom": 565, "magnetic_order": "none"}, "notes_on_the_results": {"notes": ["What a shell has below the lowest energy that is counted, as in the 2s bands of N, O and F, is left out, so its count can be short. That limit may run through a band here, so the marks and centres of C 2p may depend on it.", "The remaining notes are on the crystal's structure and ground state.", "Its volume ends 6% smaller and its cell's b ends 6% shorter than in the measured structure from which it began. The calculation leaves out thermal and zero-point expansion."]}, "run_times": {"this_property": ["Our DFT code, r²SCAN+rVV10 single point with density of states (68 atoms, 108 k-points, 845-point k-mesh for the density of states): 6.1 min on 16 vCPUs (AMD EPYC)."]}}